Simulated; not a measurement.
{"fragment": "CHNC", "formula": "C2HN", "face": "Ir(111)", "about": "Part of a network of reactions for the thermal atomic layer deposition of Ir on itself. The slab was cut from the crystal at rev-vdW-DF2's lattice (a = 3.859 Å), and is 11.1 Å thick, with its lowest 67% of atoms held. In rev-vdW-DF2's tests of this slab with Cl, CO and an adatom, a finer k-mesh than the energies' moved an energy of adsorption by up to 0.02 eV (1.0%), a wider cell (where the site was the same) by 0.05 eV (2.3%), and more held layers by 0.06 eV (2.9%), where the percentages are of those energies' mean size.", "method": "Plane-wave PAW DFT. rev-vdW-DF2 made the structures and vibrations, from starts that learned potentials proposed, and r²SCAN+rVV10, optB88-vdW and RPBE are single points on those structures. optB88-vdW is close kin to rev-vdW-DF2, so their agreement shows little, and RPBE has no dispersion, so it binds large fragments too weakly. A star marks what is adsorbed. Each fragment is alone in its cell on a clean face, where a film that grows is crowded and rough. Energies are electronic, with no zero-point energy unless they say so. The slab is Ir96, with its lowest 64 atoms held, in a cell of 1.03 nm² by 27.5 Å, with a dipole correction. Its k-mesh is 2×2 shifted for structures and 3×3 shifted for energies, which are extrapolated from a Gaussian smearing of 0.2 eV. Each energy had a search for lower electronic states. rev-vdW-DF2's also tested for a magnet, and the other methods have spin only where it found one. Free molecules and solids were relaxed in rev-vdW-DF2 too, in cells and meshes of their own, and each method has one cutoff for them and the slab. Atoms count as bonded within 1.22 times the sum of their covalent radii plus 0.1 Å, and hollows of different stacking aren't told apart. Wavenumbers are with the slab held still, so by the reduced mass the stretch of a bond to one of its atoms is too low, by up to about half where that atom is much the lighter.", "search": "The learned potential PET-MAD relaxed 112 starts, which were made by docking it at random sites. It then tried 64 changes to the lowest. Another learned potential relaxed 144 more starts. DFT relaxed 5 of the proposed structures.", "known_errors": ["Against 9 binding energies of H, O and small molecules on Ru, Rh and Ir, derived from measurements, the mean absolute error was 0.33 eV (29% of the mean size) in rev-vdW-DF2, 0.49 (43%) in r²SCAN+rVV10, 0.33 (29%) in optB88-vdW and 0.29 (25%) in RPBE. In rev-vdW-DF2, all of them were too strong. RPBE's error is mostly that of NH₃ and two alkanes, which it binds too weakly or not at all. In rev-vdW-DF2, 7 differences between them of over 0.2 eV (0.61 on average) were 25% off, and 100% had the right sign. So rev-vdW-DF2 missed our pass mark (0.2 eV and 25%, with differences under 50% off and 85% right in sign). Trends between faces are barely tested. No measured case had a halogen, a precursor or a large ligand, or was on Mo or a compound.", "A random 75 early fragments were searched again, about three times as hard and from another seed. In rev-vdW-DF2 that found a state over 0.1 eV lower (3% of a mean formation energy) in 6 of them, by at most 0.8 eV. The larger ones among them had had about 50 to 65 starts on PET-MAD, where later ones have 112."], "first_starts_that_became_something_else_on_PET-MAD": {"CNC* + H*": 4, "CCHN*": 2}, "formation_energy_eV": {"reaction": "2 CH4(g) + NH3(g) → CHNC* + 5 H2(g)", "rev-vdW-DF2": 3.43, "r²SCAN+rVV10": 3.73, "optB88-vdW": 3.46, "RPBE": 4.32, "range": "0.89 eV, 24% of their mean size (0.30 eV without RPBE)", "signs": "agree"}, "in_rev-vdW-DF2": {"bonded": "C to 3 Ir; C to 1 Ir", "bonds_to_the_slab_Å": {"C1–Ir(s)": [1.96, 1.97, 2.33], "C3–Ir(s)": [2.01]}, "own_bonds_Å": {"C1–N2": 1.37, "N2–C3": 1.31, "C3–H4": 1.1}, "bader_charge_e": -0.36, "bader_charges_e": {"C1": 0.1, "N2": -1.04, "C3": 0.48, "H4": 0.09}, "work_function_eV": {"clean": 5.75, "with_it": 5.71}, "d_band_centre_of_the_bonded_atoms_when_clean_eV": -2.13, "largest_move_of_a_slab_atom_Å": 0.23, "wavenumbers_cm-1": "130 149 330 369 464 558 624 790 1058 1203 1371 3033", "poses_and_their_eV_above_it_on_the_structures_mesh": [["C to 3 Ir; C to 1 Ir", 0.0], ["C to 3 Ir; N to 1 Ir; C to 2 Ir", 0.05], ["C to 3 Ir; C to 1 Ir", 0.1], ["C to 3 Ir; N to 1 Ir; C to 2 Ir", 0.11]], "structure_Å": "C1 0.00 0.00 1.37; N2 -0.01 0.63 2.58; C3 -0.01 1.89 2.22; H4 -0.02 2.70 2.96; Ir(s) -1.43 -0.47 0.09; Ir(s) 1.41 -0.48 0.09; Ir(s) -0.02 2.03 0.21"}, "run_times": ["a search for a fragment's poses with the learned potential PET-MAD (100 atoms): 392 s on 16 vCPUs (AMD EPYC).", "relaxations with a learned potential, and not DFT (100 atoms): 14 s on one shared H100.", "rev-vdW-DF2 relaxation of a slab, 6 runs (96 to 100 atoms): 58 to 216 s each on 16 vCPUs (AMD EPYC).", "rev-vdW-DF2 single point on a slab, with a search for lower electronic states, 4 runs (96 to 100 atoms): 30 to 674 s each on 16 vCPUs (AMD EPYC).", "r²SCAN+rVV10 single point on a slab, with a search for lower electronic states, 2 runs (96 to 100 atoms): 206 to 425 s each on 16 vCPUs (AMD EPYC).", "optB88-vdW single point on a slab, with a search for lower electronic states, 2 runs (96 to 100 atoms): 52 to 80 s each on 16 vCPUs (AMD EPYC).", "RPBE single point on a slab, with a search for lower electronic states, 2 runs (96 to 100 atoms): 39 to 85 s each on 16 vCPUs (AMD EPYC).", "rev-vdW-DF2 force constants of an adsorbate by finite differences in the DFT code (100 atoms): 814 s on 16 vCPUs (AMD EPYC)."]}